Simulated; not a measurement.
{"material": "amorphous Ti₀.₇Sc₀.₃O₁.₁₃N₀.₄₈ on GaN", "family": "amorphous insulators on GaN and silicon carbide", "design": {"channel": "GaN", "host": "Ti", "guest": "Sc", "share": 0.3, "nitrogen": 0.3}, "what": "one periodic stack of amorphous Ti₀.₇Sc₀.₃O₁.₁₃N₀.₄₈ and GaN(0001), with two interfaces", "formula": "Ga120Sc13Ti30H18N143O54", "method": "Quenched from the melt with the learned potential PET-MAD, and partly relaxed in r²SCAN with the channel's inner planes held. The barriers use this stack's line-up, HSE06 edges for the channel, and dielectric-dependent PBE0 edges for the vibrating glass. The channel is two mirrored halves, whose backs are capped with hydrogen and face each other across a gap.", "check_against_measurements": {"summary": "Barriers for holes were compared with 18 photoemission values from three groups, mostly of simple oxides on GaN. A change of insulator within one group's values was 0.63 eV off, against 1.03 eV for predicting no change, but among the metal oxides alone it was hardly better than predicting no change. Barriers for electrons failed the same check (1.6 eV off, no better than no change), and oxynitrides, the interface's own dipole and the other properties are unchecked.", "properties": {"barrier for holes": {"bar": "missed, with an error in a change of 0.63 eV, where 0.5 was allowed and predicting no change gives 1.03", "least_change_taken_as_resolved": "0.65 eV"}}, "failed": {"barrier for electrons": "an error in a change of 1.63 eV, against a bar of 0.50 and 1.60 for predicting no change"}}, "known_limit": "Against 12 measured cases on GaN and SiC, ten of this method's conduction edges were within about 0.8 eV, as often high as low. MgO's was about 3 eV too low, and that of an oxide of Al and Ti 1.5 eV too high. So a change in the barrier for electrons between insulators was no better than predicting none.", "caveats": ["By our own rule, a cell is partly crystallised if its cations' strongest Bragg peak is over half a perfect crystal's. Glassy ones have 0.15 to 0.4 of it, and some lie between.", "The hybrid's gaps of these glasses can miss those of real films by about 2 eV either way. Silica's is 9.9 eV against a measured 8.9 (Afanas'ev and Stesmans, 2000), and MgO's barriers on GaN are 2.3 eV for holes and 0.1 for electrons, against a measured 1.2 and 2.8 (Supardan and colleagues, 2019)."], "against_photoemission": "This very pair wasn't compared. In the check's TiO₂ on GaN, the insulator's conduction edge over the channel's valence edge is 0.53 eV above one group's measured value, and the barrier for holes is 0.34 eV above one group's measured value. Nitrogen moves the valence edge, and this design may miss by another amount.", "quench_ps": 13.8, "partly_crystallised": false, "strongest_bragg_peak_of_the_cations": 0.337, "barriers_ev": {"electrons": 0.067, "holes": 0.093}, "r2scan_gap_at_one_k_point_ev": 1.98, "largest_force_left_ev_angstrom": 0.078, "structure_from_learned_potential": {"lattice_angstrom": [[9.567, 5.524, 0.0], [-9.567, 5.524, 0.0], [0.0, 0.0, 43.956]], "sites_fractional": [["Ga", 0.9947, 0.4969, 0.6387], ["Ga", 0.1596, 0.8325, 0.6416], ["Ga", 0.0016, 0.0019, 0.6378], ["Ga", 0.1655, 0.3388, 0.6365], ["Ga", 0.3293, 0.6716, 0.6398], ["Ga", 0.3362, 0.1712, 0.6368], ["Ga", 0.4993, 0.507, 0.6381], ["Ga", 0.6692, 0.8379, 0.6382], ["Ga", 0.497, 0.9995, 0.6393], ["Ga", 0.6661, 0.3319, 0.637], ["Ga", 0.8274, 0.6622, 0.6373], ["Ga", 0.8345, 0.1672, 0.6377], ["N", 0.1619, 0.6679, 0.6248], ["N", 0.3279, 0.9982, 0.6248], ["N", 0.1679, 0.1697, 0.6237], ["N", 0.3326, 0.5066, 0.6235], ["N", 0.4987, 0.8343, 0.6248], ["N", 0.5012, 0.3399, 0.6235], ["N", 0.6652, 0.6699, 0.6227], ["N", 0.8365, 0.0026, 0.6229], ["N", 0.6652, 0.1622, 0.6234], ["N", 0.8315, 0.4988, 0.6229], ["N", 0.9956, 0.8322, 0.6244], ["N", 0.9976, 0.3341, 0.6226], ["Ga", 0.1661, 0.6669, 0.5801], ["Ga", 0.3322, 0.9988, 0.5798], ["Ga", 0.1667, 0.1669, 0.5791], ["Ga", 0.3338, 0.5017, 0.5792], ["Ga", 0.4997, 0.8332, 0.5799], ["Ga", 0.5005, 0.3348, 0.5791], ["Ga", 0.6666, 0.6672, 0.5789], ["Ga", 0.8338, 0.0003, 0.579], ["Ga", 0.6665, 0.1654, 0.5792], ["Ga", 0.8336, 0.4999, 0.5789], ["Ga", 0.9999, 0.8331, 0.5796], ["Ga", 0.9993, 0.3335, 0.5788], ["N", 0.0, 0.5, 0.5647], ["N", 0.1667, 0.8333, 0.5647], ["N", 0.0, 0.0, 0.5647], ["N", 0.1667, 0.3333, 0.5647], ["N", 0.3333, 0.6667, 0.5647], ["N", 0.3333, 0.1667, 0.5647], ["N", 0.5, 0.5, 0.5647], ["N", 0.6667, 0.8333, 0.5647], ["N", 0.5, 0.0, 0.5647], ["N", 0.6667, 0.3333, 0.5647], ["N", 0.8333, 0.6667, 0.5647], ["N", 0.8333, 0.1667, 0.5647], ["Ga", 0.0, 0.5, 0.5201], ["Ga", 0.1667, 0.8333, 0.5201], ["Ga", 0.0, 0.0, 0.5201], ["Ga", 0.1667, 0.3333, 0.5201], ["Ga", 0.3333, 0.6667, 0.5201], ["Ga", 0.3333, 0.1667, 0.5201], ["Ga", 0.5, 0.5, 0.5201], ["Ga", 0.6667, 0.8333, 0.5201], ["Ga", 0.5, 0.0, 0.5201], ["Ga", 0.6667, 0.3333, 0.5201], ["Ga", 0.8333, 0.6667, 0.5201], ["Ga", 0.8333, 0.1667, 0.5201], ["N", 0.1667, 0.6667, 0.5056], ["N", 0.3333, 1.0, 0.5056], ["N", 0.1667, 0.1667, 0.5056], ["N", 0.3333, 0.5, 0.5056], ["N", 0.5, 0.8333, 0.5056], ["N", 0.5, 0.3333, 0.5056], ["N", 0.6667, 0.6667, 0.5056], ["N", 0.8333, 1.0, 0.5056], ["N", 0.6667, 0.1667, 0.5056], ["N", 0.8333, 0.5, 0.5056], ["N", 0.0, 0.8333, 0.5056], ["N", 1.0, 0.3333, 0.5056], ["Ga", 0.1667, 0.6667, 0.461], ["Ga", 0.3333, 1.0, 0.461], ["Ga", 0.1667, 0.1667, 0.461], ["Ga", 0.3333, 0.5, 0.461], ["Ga", 0.5, 0.8333, 0.461], ["Ga", 0.5, 0.3333, 0.461], ["Ga", 0.6667, 0.6667, 0.461], ["Ga", 0.8333, 1.0, 0.461], ["Ga", 0.6667, 0.1667, 0.461], ["Ga", 0.8333, 0.5, 0.461], ["Ga", 0.0, 0.8333, 0.461], ["Ga", 1.0, 0.3333, 0.461], ["N", 0.0, 0.5, 0.4465], ["N", 0.1667, 0.8333, 0.4465], ["N", 0.0, 0.0, 0.4465], ["N", 0.1667, 0.3333, 0.4465], ["N", 0.3333, 0.6667, 0.4465], ["N", 0.3333, 0.1667, 0.4465], ["N", 0.5, 0.5, 0.4465], ["N", 0.6667, 0.8333, 0.4465], ["N", 0.5, 0.0, 0.4465], ["N", 0.6667, 0.3333, 0.4465], ["N", 0.8333, 0.6667, 0.4465], ["N", 0.8333, 0.1667, 0.4465], ["Ga", 0.0, 0.5, 0.402], ["Ga", 0.1667, 0.8333, 0.402], ["Ga", 0.0, 0.0, 0.402], ["Ga", 0.1667, 0.3333, 0.402], ["Ga", 0.3333, 0.6667, 0.402], ["Ga", 0.3333, 0.1667, 0.402], ["Ga", 0.5, 0.5, 0.402], ["Ga", 0.6667, 0.8333, 0.402], ["Ga", 0.5, 0.0, 0.402], ["Ga", 0.6667, 0.3333, 0.402], ["Ga", 0.8333, 0.6667, 0.402], ["Ga", 0.8333, 0.1667, 0.402], ["N", 0.1667, 0.6667, 0.3874], ["N", 0.3333, 1.0, 0.3874], ["N", 0.1667, 0.1667, 0.3874], ["N", 0.3333, 0.5, 0.3874], ["N", 0.5, 0.8333, 0.3874], ["N", 0.5, 0.3333, 0.3874], ["N", 0.6667, 0.6667, 0.3874], ["N", 0.8333, 1.0, 0.3874], ["N", 0.6667, 0.1667, 0.3874], ["N", 0.8333, 0.5, 0.3874], ["N", 0.0, 0.8333, 0.3874], ["N", 1.0, 0.3333, 0.3874], ["H", 0.3333, 1.0, 0.3642], ["H", 0.1667, 0.1667, 0.3642], ["H", 0.3333, 0.5, 0.3642], ["H", 0.5, 0.8333, 0.3642], ["H", 0.6667, 0.6667, 0.3642], ["H", 0.6667, 0.1667, 0.3642], ["H", 0.8333, 0.5, 0.3642], ["H", 0.0, 0.8333, 0.3642], ["H", 1.0, 0.3333, 0.3642], ["Ga", 0.0062, 0.4994, 0.0004], ["Ga", 0.1719, 0.8334, 0.9999], ["Ga", 0.0102, 0.0043, 0.0018], ["Ga", 0.1745, 0.3311, 0.9997], ["Ga", 0.3409, 0.6697, 0.0008], ["Ga", 0.343, 0.171, 0.0002], ["Ga", 0.5129, 0.5056, 0.9974], ["Ga", 0.676, 0.8358, 0.0021], ["Ga", 0.5138, 0.9988, 0.9955], ["Ga", 0.6733, 0.3321, 0.0016], ["Ga", 0.8402, 0.6723, 0.0004], ["Ga", 0.8395, 0.1699, 0.0026], ["N", 0.1712, 0.6673, 0.0144], ["N", 0.3434, 0.001, 0.0116], ["N", 0.1764, 0.1691, 0.0155], ["N", 0.3419, 0.5008, 0.013], ["N", 0.507, 0.8337, 0.0149], ["N", 0.5081, 0.3374, 0.0143], ["N", 0.6736, 0.6684, 0.0157], ["N", 0.8433, 0.0044, 0.0153], ["N", 0.6692, 0.1643, 0.0154], ["N", 0.8403, 0.5036, 0.0138], ["N", 0.0076, 0.8363, 0.0154], ["N", 0.0097, 0.3353, 0.0152], ["Ga", 0.1671, 0.6668, 0.059], ["Ga", 0.3355, 0.0002, 0.0578], ["Ga", 0.1681, 0.1674, 0.0596], ["Ga", 0.335, 0.5001, 0.0582], ["Ga", 0.5008, 0.834, 0.059], ["Ga", 0.501, 0.3346, 0.0589], ["Ga", 0.667, 0.6662, 0.0594], ["Ga", 0.8346, 0.0004, 0.0597], ["Ga", 0.6657, 0.1653, 0.0593], ["Ga", 0.8344, 0.5008, 0.0589], ["Ga", 0.0008, 0.8335, 0.0595], ["Ga", 0.0017, 0.3338, 0.0594], ["N", 0.0, 0.5, 0.0736], ["N", 0.1667, 0.8333, 0.0736], ["N", 0.0, 0.0, 0.0736], ["N", 0.1667, 0.3333, 0.0736], ["N", 0.3333, 0.6667, 0.0736], ["N", 0.3333, 0.1667, 0.0736], ["N", 0.5, 0.5, 0.0736], ["N", 0.6667, 0.8333, 0.0736], ["N", 0.5, 0.0, 0.0736], ["N", 0.6667, 0.3333, 0.0736], ["N", 0.8333, 0.6667, 0.0736], ["N", 0.8333, 0.1667, 0.0736], ["Ga", 0.0, 0.5, 0.1182], ["Ga", 0.1667, 0.8333, 0.1182], ["Ga", 0.0, 0.0, 0.1182], ["Ga", 0.1667, 0.3333, 0.1182], ["Ga", 0.3333, 0.6667, 0.1182], ["Ga", 0.3333, 0.1667, 0.1182], ["Ga", 0.5, 0.5, 0.1182], ["Ga", 0.6667, 0.8333, 0.1182], ["Ga", 0.5, 0.0, 0.1182], ["Ga", 0.6667, 0.3333, 0.1182], ["Ga", 0.8333, 0.6667, 0.1182], ["Ga", 0.8333, 0.1667, 0.1182], ["N", 0.1667, 0.6667, 0.1327], ["N", 0.3333, 1.0, 0.1327], ["N", 0.1667, 0.1667, 0.1327], ["N", 0.3333, 0.5, 0.1327], ["N", 0.5, 0.8333, 0.1327], ["N", 0.5, 0.3333, 0.1327], ["N", 0.6667, 0.6667, 0.1327], ["N", 0.8333, 1.0, 0.1327], ["N", 0.6667, 0.1667, 0.1327], ["N", 0.8333, 0.5, 0.1327], ["N", 0.0, 0.8333, 0.1327], ["N", 1.0, 0.3333, 0.1327], ["Ga", 0.1667, 0.6667, 0.1773], ["Ga", 0.3333, 1.0, 0.1773], ["Ga", 0.1667, 0.1667, 0.1773], ["Ga", 0.3333, 0.5, 0.1773], ["Ga", 0.5, 0.8333, 0.1773], ["Ga", 0.5, 0.3333, 0.1773], ["Ga", 0.6667, 0.6667, 0.1773], ["Ga", 0.8333, 1.0, 0.1773], ["Ga", 0.6667, 0.1667, 0.1773], ["Ga", 0.8333, 0.5, 0.1773], ["Ga", 0.0, 0.8333, 0.1773], ["Ga", 1.0, 0.3333, 0.1773], ["N", 0.0, 0.5, 0.1918], ["N", 0.1667, 0.8333, 0.1918], ["N", 0.0, 0.0, 0.1918], ["N", 0.1667, 0.3333, 0.1918], ["N", 0.3333, 0.6667, 0.1918], ["N", 0.3333, 0.1667, 0.1918], ["N", 0.5, 0.5, 0.1918], ["N", 0.6667, 0.8333, 0.1918], ["N", 0.5, 0.0, 0.1918], ["N", 0.6667, 0.3333, 0.1918], ["N", 0.8333, 0.6667, 0.1918], ["N", 0.8333, 0.1667, 0.1918], ["Ga", 0.0, 0.5, 0.2363], ["Ga", 0.1667, 0.8333, 0.2363], ["Ga", 0.0, 0.0, 0.2363], ["Ga", 0.1667, 0.3333, 0.2363], ["Ga", 0.3333, 0.6667, 0.2363], ["Ga", 0.3333, 0.1667, 0.2363], ["Ga", 0.5, 0.5, 0.2363], ["Ga", 0.6667, 0.8333, 0.2363], ["Ga", 0.5, 0.0, 0.2363], ["Ga", 0.6667, 0.3333, 0.2363], ["Ga", 0.8333, 0.6667, 0.2363], ["Ga", 0.8333, 0.1667, 0.2363], ["N", 0.1667, 0.6667, 0.2509], ["N", 0.3333, 1.0, 0.2509], ["N", 0.1667, 0.1667, 0.2509], ["N", 0.3333, 0.5, 0.2509], ["N", 0.5, 0.8333, 0.2509], ["N", 0.5, 0.3333, 0.2509], ["N", 0.6667, 0.6667, 0.2509], ["N", 0.8333, 1.0, 0.2509], ["N", 0.6667, 0.1667, 0.2509], ["N", 0.8333, 0.5, 0.2509], ["N", 0.0, 0.8333, 0.2509], ["N", 1.0, 0.3333, 0.2509], ["H", 0.3333, 1.0, 0.2741], ["H", 0.1667, 0.1667, 0.2741], ["H", 0.3333, 0.5, 0.2741], ["H", 0.5, 0.8333, 0.2741], ["H", 0.6667, 0.6667, 0.2741], ["H", 0.6667, 0.1667, 0.2741], ["H", 0.8333, 0.5, 0.2741], ["H", 0.0, 0.8333, 0.2741], ["H", 1.0, 0.3333, 0.2741], ["Ti", 0.0627, 0.9079, 0.712], ["Ti", 0.0069, 0.1736, 0.881], ["Sc", 0.3377, 0.5352, 0.7077], ["O", 0.1806, 0.3174, 0.9569], ["O", 0.7207, 0.8451, 0.961], ["Sc", 0.357, 0.4563, 0.8097], ["Ti", 0.8727, 0.3426, 0.8743], ["O", 0.5999, 0.8968, 0.7918], ["Sc", 0.1808, 0.2077, 0.7641], ["N", 0.025, 0.3193, 0.8505], ["O", 0.9318, 0.6002, 0.728], ["O", 0.5005, 0.5557, 0.6797], ["O", 0.4859, 0.8607, 0.849], ["O", 0.7719, 0.548, 0.7831], ["Ti", 0.797, 0.0056, 0.7776], ["O", 0.9081, 0.0063, 0.9067], ["O", 0.3103, 0.6884, 0.6828], ["N", 0.7057, 0.8572, 0.6806], ["O", 0.4104, 0.9734, 0.8004], ["O", 0.0378, 0.8442, 0.7576], ["O", 0.3612, 0.2109, 0.9577], ["Ti", 0.5307, 0.7266, 0.7734], ["O", 0.566, 0.4879, 0.8944], ["O", 0.7333, 0.2504, 0.8467], ["O", 0.842, 0.3058, 0.7293], ["O", 0.3718, 0.5207, 0.8545], ["O", 0.3526, 0.192, 0.6797], ["O", 0.3264, 0.6142, 0.9012], ["O", 0.1572, 0.9989, 0.9098], ["Ti", 0.0093, 0.3354, 0.7044], ["O", 0.8399, 0.7141, 0.9027], ["Ti", 0.8433, 0.0032, 0.7027], ["Ti", 0.1882, 0.5042, 0.8705], ["N", 0.1149, 0.8104, 0.6847], ["Ti", 0.4972, 0.172, 0.7004], ["N", 0.6654, 0.7464, 0.8495], ["Ti", 0.096, 0.6496, 0.7063], ["Ti", 0.3379, 0.7843, 0.8174], ["O", 0.3546, 0.2891, 0.8392], ["Sc", 0.013, 0.9524, 0.8081], ["O", 0.4404, 0.1092, 0.8498], ["Ti", 0.4369, 0.8185, 0.9295], ["N", 0.7809, 0.1565, 0.7954], ["O", 0.8637, 0.8375, 0.7205], ["Sc", 0.1498, 0.5689, 0.7726], ["N", 0.7633, 0.4044, 0.9043], ["Sc", 0.5978, 0.0622, 0.8253], ["N", 0.5977, 0.8066, 0.9086], ["N", 0.3517, 0.6513, 0.7935], ["N", 0.9168, 0.765, 0.835], ["Sc", 0.7828, 0.4091, 0.8149], ["O", 0.3242, 0.6691, 0.9586], ["O", 0.4729, 0.9972, 0.6815], ["Sc", 0.8559, 0.8626, 0.8719], ["Sc", 0.6651, 0.1743, 0.7561], ["Sc", 0.5591, 0.3566, 0.9313], ["N", 0.7964, 0.8165, 0.7845], ["Ti", 0.3146, 0.0128, 0.8833], ["O", 0.6767, 0.4929, 0.8398], ["Ti", 0.5797, 0.4079, 0.767], ["O", 0.8588, 0.7167, 0.9586], ["O", 0.2225, 0.062, 0.7948], ["N", 0.6062, 0.316, 0.7339], ["O", 0.4764, 0.0291, 0.7365], ["N", 0.5872, 0.2614, 0.794], ["Sc", 0.253, 0.9182, 0.7666], ["Ti", 0.0253, 0.8575, 0.9387], ["Ti", 0.761, 0.5378, 0.8795], ["O", 0.8698, 0.1601, 0.6796], ["O", 0.5478, 0.5746, 0.7916], ["Ti", 0.8433, 0.329, 0.9377], ["O", 0.3905, 0.3154, 0.782], ["Ti", 0.8438, 0.7144, 0.7569], ["O", 0.139, 0.4882, 0.729], ["O", 0.2097, 0.0646, 0.7298], ["N", 0.2412, 0.7619, 0.737], ["Ti", 0.2134, 0.1748, 0.9325], ["O", 0.9698, 0.4352, 0.7954], ["N", 0.1561, 0.7455, 0.8006], ["O", 0.3734, 0.9181, 0.904], ["O", 0.834, 0.1774, 0.9608], ["O", 0.7555, 0.0243, 0.7378], ["N", 0.5651, 0.5311, 0.9551], ["Ti", 0.4112, 0.8421, 0.7158], ["O", 0.1703, 0.3742, 0.7873], ["Ti", 0.2056, 0.2235, 0.6998], ["N", 0.5414, 0.9609, 0.9544], ["Ti", 0.5105, 0.7273, 0.8709], ["O", 0.1389, 0.8171, 0.9575], ["Ti", 0.4042, 0.1759, 0.8132], ["O", 0.1826, 0.8793, 0.8583], ["N", 0.4818, 0.7274, 0.7323], ["Ti", 0.6768, 0.6799, 0.6985], ["O", 0.031, 0.0221, 0.6814], ["O", 0.3884, 0.2208, 0.9015], ["N", 0.1965, 0.2931, 0.8969], ["O", 0.6629, 0.5935, 0.7366], ["O", 0.0028, 0.4665, 0.958], ["Sc", 0.7476, 0.0099, 0.9312], ["Ti", 0.7262, 0.6705, 0.8196], ["O", 0.3143, 0.3524, 0.728], ["Ti", 0.6856, 0.6941, 0.9362], ["N", 0.9735, 0.4693, 0.6819], ["Ti", 0.0638, 0.7162, 0.8385], ["N", 0.6541, 0.2956, 0.6788], ["O", 0.9903, 0.0456, 0.8504], ["O", 0.2068, 0.6498, 0.8486], ["O", 0.0602, 0.0201, 0.9596], ["N", 0.9896, 0.1083, 0.7884], ["O", 0.6858, 0.318, 0.9593], ["N", 0.8498, 0.2073, 0.9028], ["N", 0.1742, 0.3548, 0.6794], ["O", 0.9177, 0.5324, 0.8543], ["Sc", 0.1903, 0.4902, 0.9358], ["O", 0.7759, 0.6159, 0.6781], ["Ti", 0.982, 0.2742, 0.8067], ["Ti", 0.3804, 0.3622, 0.8772], ["Ti", 0.789, 0.4192, 0.7085], ["O", 0.044, 0.1848, 0.7253], ["O", 0.0592, 0.4721, 0.9004]]}, "structure_after_r2scan": {"lattice_angstrom": [[9.567, 5.524, 0.0], [-9.567, 5.524, 0.0], [0.0, 0.0, 43.956]], "sites_fractional": [["Ga", 0.99, 0.4938, 0.6386], ["Ga", 0.1543, 0.8291, 0.6416], ["Ga", 0.9968, 0.9989, 0.6379], ["Ga", 0.1611, 0.3361, 0.6369], ["Ga", 0.3246, 0.6692, 0.6401], ["Ga", 0.3308, 0.1682, 0.6369], ["Ga", 0.4938, 0.5046, 0.6382], ["Ga", 0.6641, 0.8353, 0.638], ["Ga", 0.492, 0.9972, 0.6391], ["Ga", 0.6607, 0.3289, 0.6372], ["Ga", 0.8227, 0.6592, 0.6373], ["Ga", 0.8302, 0.1643, 0.6375], ["N", 0.1577, 0.6654, 0.6248], ["N", 0.3234, 0.9961, 0.6245], ["N", 0.1631, 0.1671, 0.6237], ["N", 0.328, 0.5047, 0.6237], ["N", 0.4938, 0.832, 0.6248], ["N", 0.496, 0.3374, 0.6237], ["N", 0.6608, 0.6672, 0.6228], ["N", 0.8324, 0.9999, 0.6229], ["N", 0.6612, 0.1601, 0.6234], ["N", 0.8266, 0.4959, 0.6229], ["N", 0.9909, 0.8296, 0.6244], ["N", 0.9935, 0.3314, 0.6225], ["Ga", 0.1656, 0.6668, 0.5801], ["Ga", 0.3315, 0.9986, 0.5798], ["Ga", 0.1661, 0.1667, 0.5792], ["Ga", 0.3331, 0.5014, 0.5794], ["Ga", 0.499, 0.8329, 0.5799], ["Ga", 0.4999, 0.3346, 0.5792], ["Ga", 0.6661, 0.6669, 0.579], ["Ga", 0.8334, 0.0, 0.579], ["Ga", 0.6661, 0.1653, 0.5792], ["Ga", 0.833, 0.4996, 0.579], ["Ga", 0.9993, 0.8328, 0.5797], ["Ga", 0.999, 0.3333, 0.5788], ["N", 0.0, 0.5, 0.5647], ["N", 0.1667, 0.8333, 0.5647], ["N", 0.0, 0.0, 0.5647], ["N", 0.1667, 0.3333, 0.5647], ["N", 0.3333, 0.6667, 0.5647], ["N", 0.3333, 0.1667, 0.5647], ["N", 0.5, 0.5, 0.5647], ["N", 0.6667, 0.8333, 0.5647], ["N", 0.5, 0.0, 0.5647], ["N", 0.6667, 0.3333, 0.5647], ["N", 0.8333, 0.6667, 0.5647], ["N", 0.8333, 0.1667, 0.5647], ["Ga", 0.0, 0.5, 0.5201], ["Ga", 0.1667, 0.8333, 0.5201], ["Ga", 0.0, 0.0, 0.5201], ["Ga", 0.1667, 0.3333, 0.5201], ["Ga", 0.3333, 0.6667, 0.5201], ["Ga", 0.3333, 0.1667, 0.5201], ["Ga", 0.5, 0.5, 0.5201], ["Ga", 0.6667, 0.8333, 0.5201], ["Ga", 0.5, 0.0, 0.5201], ["Ga", 0.6667, 0.3333, 0.5201], ["Ga", 0.8333, 0.6667, 0.5201], ["Ga", 0.8333, 0.1667, 0.5201], ["N", 0.1667, 0.6667, 0.5056], ["N", 0.3333, 1.0, 0.5056], ["N", 0.1667, 0.1667, 0.5056], ["N", 0.3333, 0.5, 0.5056], ["N", 0.5, 0.8333, 0.5056], ["N", 0.5, 0.3333, 0.5056], ["N", 0.6667, 0.6667, 0.5056], ["N", 0.8333, 1.0, 0.5056], ["N", 0.6667, 0.1667, 0.5056], ["N", 0.8333, 0.5, 0.5056], ["N", 0.0, 0.8333, 0.5056], ["N", 1.0, 0.3333, 0.5056], ["Ga", 0.1667, 0.6667, 0.461], ["Ga", 0.3333, 1.0, 0.461], ["Ga", 0.1667, 0.1667, 0.461], ["Ga", 0.3333, 0.5, 0.461], ["Ga", 0.5, 0.8333, 0.461], ["Ga", 0.5, 0.3333, 0.461], ["Ga", 0.6667, 0.6667, 0.461], ["Ga", 0.8333, 1.0, 0.461], ["Ga", 0.6667, 0.1667, 0.461], ["Ga", 0.8333, 0.5, 0.461], ["Ga", 0.0, 0.8333, 0.461], ["Ga", 1.0, 0.3333, 0.461], ["N", 0.0, 0.5, 0.4465], ["N", 0.1667, 0.8333, 0.4465], ["N", 0.0, 0.0, 0.4465], ["N", 0.1667, 0.3333, 0.4465], ["N", 0.3333, 0.6667, 0.4465], ["N", 0.3333, 0.1667, 0.4465], ["N", 0.5, 0.5, 0.4465], ["N", 0.6667, 0.8333, 0.4465], ["N", 0.5, 0.0, 0.4465], ["N", 0.6667, 0.3333, 0.4465], ["N", 0.8333, 0.6667, 0.4465], ["N", 0.8333, 0.1667, 0.4465], ["Ga", 0.0, 0.5, 0.402], ["Ga", 0.1667, 0.8333, 0.402], ["Ga", 0.0, 0.0, 0.402], ["Ga", 0.1667, 0.3333, 0.402], ["Ga", 0.3333, 0.6667, 0.402], ["Ga", 0.3333, 0.1667, 0.402], ["Ga", 0.5, 0.5, 0.402], ["Ga", 0.6667, 0.8333, 0.402], ["Ga", 0.5, 0.0, 0.402], ["Ga", 0.6667, 0.3333, 0.402], ["Ga", 0.8333, 0.6667, 0.402], ["Ga", 0.8333, 0.1667, 0.402], ["N", 0.1667, 0.6667, 0.3874], ["N", 0.3333, 1.0, 0.3874], ["N", 0.1667, 0.1667, 0.3874], ["N", 0.3333, 0.5, 0.3874], ["N", 0.5, 0.8333, 0.3874], ["N", 0.5, 0.3333, 0.3874], ["N", 0.6667, 0.6667, 0.3874], ["N", 0.8333, 1.0, 0.3874], ["N", 0.6667, 0.1667, 0.3874], ["N", 0.8333, 0.5, 0.3874], ["N", 0.0, 0.8333, 0.3874], ["N", 1.0, 0.3333, 0.3874], ["H", 0.3333, 1.0, 0.3642], ["H", 0.1667, 0.1667, 0.3642], ["H", 0.3333, 0.5, 0.3642], ["H", 0.5, 0.8333, 0.3642], ["H", 0.6667, 0.6667, 0.3642], ["H", 0.6667, 0.1667, 0.3642], ["H", 0.8333, 0.5, 0.3642], ["H", 0.0, 0.8333, 0.3642], ["H", 1.0, 0.3333, 0.3642], ["Ga", 0.0037, 0.4985, 0.0003], ["Ga", 0.1713, 0.8333, 0.0008], ["Ga", 0.0088, 0.0046, 0.0024], ["Ga", 0.173, 0.3309, 0.9997], ["Ga", 0.3385, 0.6682, 0.0006], ["Ga", 0.3409, 0.1708, 0.9998], ["Ga", 0.5112, 0.5044, 0.9974], ["Ga", 0.6738, 0.8349, 0.0021], ["Ga", 0.5103, 0.9974, 0.9957], ["Ga", 0.6712, 0.3311, 0.0011], ["Ga", 0.839, 0.672, 0.0003], ["Ga", 0.8378, 0.1699, 0.0019], ["N", 0.1694, 0.6661, 0.0146], ["N", 0.342, 0.0017, 0.0122], ["N", 0.1754, 0.1692, 0.0156], ["N", 0.3407, 0.5003, 0.0132], ["N", 0.5049, 0.8323, 0.0149], ["N", 0.5067, 0.3365, 0.0143], ["N", 0.6727, 0.668, 0.0156], ["N", 0.8413, 0.0042, 0.0151], ["N", 0.6679, 0.1638, 0.0152], ["N", 0.8383, 0.503, 0.0137], ["N", 0.0062, 0.8362, 0.0156], ["N", 0.0078, 0.3345, 0.0151], ["Ga", 0.1669, 0.6665, 0.0591], ["Ga", 0.3356, 0.0008, 0.0579], ["Ga", 0.1682, 0.1676, 0.0595], ["Ga", 0.3349, 0.5, 0.0582], ["Ga", 0.5004, 0.8338, 0.0589], ["Ga", 0.5008, 0.3344, 0.0587], ["Ga", 0.6668, 0.6661, 0.0593], ["Ga", 0.8343, 0.0006, 0.0595], ["Ga", 0.6656, 0.1653, 0.0591], ["Ga", 0.834, 0.5007, 0.0587], ["Ga", 0.0004, 0.8333, 0.0595], ["Ga", 0.0014, 0.3336, 0.0592], ["N", 0.0, 0.5, 0.0736], ["N", 0.1667, 0.8333, 0.0736], ["N", 0.0, 0.0, 0.0736], ["N", 0.1667, 0.3333, 0.0736], ["N", 0.3333, 0.6667, 0.0736], ["N", 0.3333, 0.1667, 0.0736], ["N", 0.5, 0.5, 0.0736], ["N", 0.6667, 0.8333, 0.0736], ["N", 0.5, 0.0, 0.0736], ["N", 0.6667, 0.3333, 0.0736], ["N", 0.8333, 0.6667, 0.0736], ["N", 0.8333, 0.1667, 0.0736], ["Ga", 0.0, 0.5, 0.1182], ["Ga", 0.1667, 0.8333, 0.1182], ["Ga", 0.0, 0.0, 0.1182], ["Ga", 0.1667, 0.3333, 0.1182], ["Ga", 0.3333, 0.6667, 0.1182], ["Ga", 0.3333, 0.1667, 0.1182], ["Ga", 0.5, 0.5, 0.1182], ["Ga", 0.6667, 0.8333, 0.1182], ["Ga", 0.5, 0.0, 0.1182], ["Ga", 0.6667, 0.3333, 0.1182], ["Ga", 0.8333, 0.6667, 0.1182], ["Ga", 0.8333, 0.1667, 0.1182], ["N", 0.1667, 0.6667, 0.1327], ["N", 0.3333, 1.0, 0.1327], ["N", 0.1667, 0.1667, 0.1327], ["N", 0.3333, 0.5, 0.1327], ["N", 0.5, 0.8333, 0.1327], ["N", 0.5, 0.3333, 0.1327], ["N", 0.6667, 0.6667, 0.1327], ["N", 0.8333, 1.0, 0.1327], ["N", 0.6667, 0.1667, 0.1327], ["N", 0.8333, 0.5, 0.1327], ["N", 0.0, 0.8333, 0.1327], ["N", 1.0, 0.3333, 0.1327], ["Ga", 0.1667, 0.6667, 0.1773], ["Ga", 0.3333, 1.0, 0.1773], ["Ga", 0.1667, 0.1667, 0.1773], ["Ga", 0.3333, 0.5, 0.1773], ["Ga", 0.5, 0.8333, 0.1773], ["Ga", 0.5, 0.3333, 0.1773], ["Ga", 0.6667, 0.6667, 0.1773], ["Ga", 0.8333, 1.0, 0.1773], ["Ga", 0.6667, 0.1667, 0.1773], ["Ga", 0.8333, 0.5, 0.1773], ["Ga", 0.0, 0.8333, 0.1773], ["Ga", 1.0, 0.3333, 0.1773], ["N", 0.0, 0.5, 0.1918], ["N", 0.1667, 0.8333, 0.1918], ["N", 0.0, 0.0, 0.1918], ["N", 0.1667, 0.3333, 0.1918], ["N", 0.3333, 0.6667, 0.1918], ["N", 0.3333, 0.1667, 0.1918], ["N", 0.5, 0.5, 0.1918], ["N", 0.6667, 0.8333, 0.1918], ["N", 0.5, 0.0, 0.1918], ["N", 0.6667, 0.3333, 0.1918], ["N", 0.8333, 0.6667, 0.1918], ["N", 0.8333, 0.1667, 0.1918], ["Ga", 0.0, 0.5, 0.2363], ["Ga", 0.1667, 0.8333, 0.2363], ["Ga", 0.0, 0.0, 0.2363], ["Ga", 0.1667, 0.3333, 0.2363], ["Ga", 0.3333, 0.6667, 0.2363], ["Ga", 0.3333, 0.1667, 0.2363], ["Ga", 0.5, 0.5, 0.2363], ["Ga", 0.6667, 0.8333, 0.2363], ["Ga", 0.5, 0.0, 0.2363], ["Ga", 0.6667, 0.3333, 0.2363], ["Ga", 0.8333, 0.6667, 0.2363], ["Ga", 0.8333, 0.1667, 0.2363], ["N", 0.1667, 0.6667, 0.2509], ["N", 0.3333, 1.0, 0.2509], ["N", 0.1667, 0.1667, 0.2509], ["N", 0.3333, 0.5, 0.2509], ["N", 0.5, 0.8333, 0.2509], ["N", 0.5, 0.3333, 0.2509], ["N", 0.6667, 0.6667, 0.2509], ["N", 0.8333, 1.0, 0.2509], ["N", 0.6667, 0.1667, 0.2509], ["N", 0.8333, 0.5, 0.2509], ["N", 0.0, 0.8333, 0.2509], ["N", 1.0, 0.3333, 0.2509], ["H", 0.3333, 1.0, 0.2741], ["H", 0.1667, 0.1667, 0.2741], ["H", 0.3333, 0.5, 0.2741], ["H", 0.5, 0.8333, 0.2741], ["H", 0.6667, 0.6667, 0.2741], ["H", 0.6667, 0.1667, 0.2741], ["H", 0.8333, 0.5, 0.2741], ["H", 0.0, 0.8333, 0.2741], ["H", 1.0, 0.3333, 0.2741], ["Ti", 0.0472, 0.8968, 0.7121], ["Ti", 0.9839, 0.1618, 0.8815], ["Sc", 0.3257, 0.5271, 0.708], ["O", 0.1768, 0.3173, 0.9573], ["O", 0.7104, 0.8416, 0.961], ["Sc", 0.3368, 0.4449, 0.8099], ["Ti", 0.8492, 0.3308, 0.8734], ["O", 0.5831, 0.8917, 0.7921], ["Sc", 0.1628, 0.1964, 0.7642], ["N", 0.0052, 0.3104, 0.8506], ["O", 0.917, 0.5924, 0.7271], ["O", 0.4896, 0.5497, 0.6797], ["O", 0.4632, 0.8504, 0.849], ["O", 0.7509, 0.5383, 0.783], ["Ti", 0.7802, 0.9957, 0.7771], ["O", 0.8893, 0.9973, 0.9073], ["O", 0.3006, 0.6818, 0.683], ["N", 0.6931, 0.85, 0.6805], ["O", 0.3867, 0.9636, 0.8004], ["O", 0.0183, 0.8306, 0.757], ["O", 0.3536, 0.2074, 0.9577], ["Ti", 0.5093, 0.7183, 0.7746], ["O", 0.5407, 0.4659, 0.8932], ["O", 0.7129, 0.2375, 0.846], ["O", 0.8277, 0.2985, 0.7286], ["O", 0.3441, 0.5045, 0.8551], ["O", 0.3389, 0.1824, 0.6798], ["O", 0.3069, 0.6063, 0.9009], ["O", 0.1392, 0.9878, 0.91], ["Ti", 0.9951, 0.3295, 0.7042], ["O", 0.8024, 0.6957, 0.9024], ["Ti", 0.8303, 0.9963, 0.7024], ["Ti", 0.164, 0.4928, 0.8705], ["N", 0.1018, 0.8019, 0.6842], ["Ti", 0.4831, 0.1618, 0.6999], ["N", 0.6361, 0.728, 0.8493], ["Ti", 0.0796, 0.6395, 0.7059], ["Ti", 0.3119, 0.7744, 0.8184], ["O", 0.3331, 0.2766, 0.8389], ["Sc", 0.9923, 0.9457, 0.8105], ["O", 0.4214, 0.0996, 0.8497], ["Ti", 0.4232, 0.8147, 0.9298], ["N", 0.7644, 0.1476, 0.7946], ["O", 0.8487, 0.8299, 0.7204], ["Sc", 0.1317, 0.5577, 0.7726], ["N", 0.7457, 0.3954, 0.9038], ["Sc", 0.5778, 0.0503, 0.8239], ["N", 0.5799, 0.8027, 0.9081], ["N", 0.3314, 0.6443, 0.7951], ["N", 0.8903, 0.7524, 0.8368], ["Sc", 0.7635, 0.3988, 0.814], ["O", 0.3162, 0.6628, 0.9587], ["O", 0.4607, 0.992, 0.6808], ["Sc", 0.8237, 0.8488, 0.8726], ["Sc", 0.6507, 0.1656, 0.7551], ["Sc", 0.5448, 0.346, 0.9307], ["N", 0.7773, 0.8061, 0.7849], ["Ti", 0.2968, 0.0039, 0.8829], ["O", 0.6545, 0.4794, 0.8388], ["Ti", 0.5599, 0.3972, 0.7664], ["O", 0.8565, 0.7168, 0.9585], ["O", 0.1991, 0.0506, 0.7953], ["N", 0.5942, 0.3107, 0.7336], ["O", 0.4632, 0.0231, 0.7359], ["N", 0.5681, 0.2488, 0.7933], ["Sc", 0.2292, 0.9073, 0.7669], ["Ti", 0.0264, 0.8588, 0.9404], ["Ti", 0.735, 0.5251, 0.8786], ["O", 0.8583, 0.154, 0.6794], ["O", 0.5255, 0.564, 0.7912], ["Ti", 0.8353, 0.3282, 0.9366], ["O", 0.3721, 0.3032, 0.7821], ["Ti", 0.8248, 0.7068, 0.7569], ["O", 0.1245, 0.4816, 0.7287], ["O", 0.1926, 0.0541, 0.7303], ["N", 0.2249, 0.7551, 0.7371], ["Ti", 0.2024, 0.1708, 0.9322], ["O", 0.9507, 0.4243, 0.7948], ["N", 0.131, 0.7337, 0.8011], ["O", 0.3554, 0.9101, 0.9041], ["O", 0.8267, 0.1761, 0.9604], ["O", 0.7412, 0.0158, 0.7373], ["N", 0.56, 0.5257, 0.9551], ["Ti", 0.3938, 0.8336, 0.7162], ["O", 0.1523, 0.3648, 0.7872], ["Ti", 0.1917, 0.2156, 0.7002], ["N", 0.5285, 0.957, 0.9546], ["Ti", 0.4855, 0.7172, 0.8713], ["O", 0.1438, 0.822, 0.9587], ["Ti", 0.3847, 0.1628, 0.8125], ["O", 0.1615, 0.87, 0.8582], ["N", 0.4618, 0.7186, 0.7337], ["Ti", 0.6667, 0.6728, 0.6979], ["O", 0.0178, 0.0138, 0.6815], ["O", 0.3656, 0.2067, 0.9017], ["N", 0.1749, 0.278, 0.8976], ["O", 0.6463, 0.5867, 0.736], ["O", 0.9946, 0.4635, 0.9584], ["Sc", 0.7336, 0.0075, 0.9312], ["Ti", 0.7034, 0.6576, 0.8194], ["O", 0.3019, 0.3445, 0.7282], ["Ti", 0.6785, 0.6907, 0.9369], ["N", 0.964, 0.463, 0.6814], ["Ti", 0.0396, 0.7055, 0.839], ["N", 0.641, 0.2886, 0.6788], ["O", 0.9608, 0.0321, 0.8508], ["O", 0.1817, 0.6393, 0.8495], ["O", 0.0541, 0.0195, 0.9603], ["N", 0.9717, 0.0986, 0.7886], ["O", 0.6792, 0.3169, 0.9591], ["N", 0.831, 0.1975, 0.9024], ["N", 0.1635, 0.3478, 0.6796], ["O", 0.894, 0.5186, 0.8539], ["Sc", 0.1774, 0.4842, 0.9358], ["O", 0.766, 0.6087, 0.6778], ["Ti", 0.9626, 0.2635, 0.8064], ["Ti", 0.3573, 0.3485, 0.8765], ["Ti", 0.7718, 0.4114, 0.7089], ["O", 0.0308, 0.1777, 0.7253], ["O", 0.0374, 0.4592, 0.9014]]}, "definitions": "The barrier for holes is the channel's valence edge less the insulator's, and that for electrons is the insulator's conduction edge less the channel's. By our own rule, the glass's valence edge passes over one filled level for every 20 anions, which in oxides usually puts it 0.2 to 0.7 eV under the highest, and with nitrogen can put it further. Its conduction edge passes over up to as many empty levels that are spread over fewer than ten atoms.", "run_times": ["r²SCAN and HSE06 on the channel's crystal (4 atoms): 11 s on 16 vCPUs (Intel Xeon).", "melt, quench and vibrations of the glass with PET-MAD, 6 runs (107 atoms): 2,523 to 2,847 s each on 4 vCPUs (AMD EPYC).", "r²SCAN relaxation of the glass in the DFT code, 6 runs (107 atoms): 175 to 436 s each on 16 vCPUs (AMD EPYC).", "levels of the glass in the DFT code, once with HSE06 and twice with dielectric-dependent PBE0, 6 runs (107 atoms): 275 to 639 s each on 16 vCPUs (AMD EPYC, Intel Xeon).", "melt and quench of the insulator on the channel with PET-MAD, 10 runs (288 atoms): 622 to 2,831 s each on 16 vCPUs (AMD EPYC, Intel Xeon).", "r²SCAN relaxation of the stack in the DFT code, 10 runs (378 atoms): 328 to 604 s each on 16 vCPUs (AMD EPYC)."]}